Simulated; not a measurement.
{"formula": "Y8SnGe3Te4", "space_group": "R-3m", "property": "relaxed structure and formation energy", "method": {"name": "r²SCAN+rVV10", "program": "dft"}, "notes": ["A learned potential took the relaxation's first steps, and DFT finished it. No distortion of lower symmetry was looked for, except any that an order of spins or orbitals brings, so the crystal may be unstable against one.", "The values with spin–orbit coupling rest on a further run, with no atom moved. All the others leave it out.", "The hull is built from a list of measured and predicted phases of these elements, in the same method. Most of those were relaxed by a learned potential and then loosely by DFT, which in a few left the potential's cell as it was.", "In our tests the cohesive energies of 22 transition metals missed by 0.4 eV per atom on average, and a compound carries its elements' errors in proportion.", "A label such as Y1 counts that element's sites, in the structure's order.", "Our list of phases has no other structure of this formula, so none was compared."], "caution": "Some of these results are doubtful; see the notes after them.", "values": {"formation_energy_eV_per_atom": -1.386, "energy_above_hull_meV_per_atom": 12, "cohesive_energy_eV_per_atom": 5.16, "band_gap_eV": 0.0, "states_at_fermi_level_per_eV_per_atom": 0.11, "unenhanced_sommerfeld_coefficient_mJ_per_K2_per_mol_of_atoms": 0.27, "density_g_per_cm3": 5.77, "volume_Å3_per_atom": 28.04, "magnetic_order": "none", "formation_energy_with_spin_orbit_eV_per_atom": -1.383, "band_gap_with_spin_orbit_eV": 0.0, "states_at_fermi_level_with_spin_orbit_per_eV_per_atom": 0.13, "dimensions_of_bonding": 3, "is_polar": false, "nearest_neighbours_Å": {"Y–Ge": 2.91, "Y–Sn": 2.99, "Y–Te": 3.1}, "neighbours": {"Y1": "3 Ge at 2.91 Å and 3 Te at 3.18 Å", "Y2": "2 Ge at 2.91 Å, 1 Sn at 2.99 Å and 3 Te (1 at 3.10 and 2 at 3.17 Å)", "Sn": "6 Y at 2.99 Å [octahedron, angles 86 to 94°]", "Ge": "6 Y at 2.91 Å [octahedron, angles 86 to 94°]", "Te1": "6 Y at 3.10 Å [TeY₆ octahedron, angles 84 to 96°]", "Te2": "6 Y (4 at 3.17 and 2 at 3.18 Å) [TeY₆ octahedron, angles 85 to 95°]"}, "shortest_distances_of_other_pairs_Å": {"Y–Y": 3.96}, "lowest_mixture_of_other_formulas": [{"formula": "Y8Ge3Te5", "space_group": "R-3m", "share_of_atoms": 0.5, "formation_energy_eV_per_atom": -1.502, "structure_is_by_analogy": true}, {"formula": "Y2GeTe", "space_group": "R-3m", "share_of_atoms": 0.375, "formation_energy_eV_per_atom": -1.43, "structure_is_from": "Alexandria"}, {"formula": "YSn", "space_group": "Cmcm", "share_of_atoms": 0.125, "formation_energy_eV_per_atom": -0.891, "structure_is_by_analogy": true}], "energy_above_that_mixture_meV_per_atom": 12}, "structure": {"cell": {"a": 8.539, "c": 21.316}, "sites": [["Y", "6c", 0, 0, 0.2606], ["Y", "18h", 0.1624, 0.8376, 0.5919], ["Sn", "3a", 0, 0, 0], ["Ge", "9e", 0.5, 0, 0], ["Te", "3b", 0, 0, 0.5], ["Te", "9d", 0.5, 0, 0.5]], "relaxed_in": "r²SCAN+rVV10", "before_relaxation": {"source": "a calculated one from the Alexandria database", "space_group": "R-3m", "cell": {"a": 8.58, "c": 21.402}, "sites": [["Y", "6c", 0, 0, 0.2605], ["Y", "18h", 0.1622, 0.8378, 0.5916], ["Sn", "3a", 0, 0, 0], ["Ge", "9e", 0.5, 0, 0], ["Te", "3b", 0, 0, 0.5], ["Te", "9d", 0.5, 0, 0.5]]}}, "notes_on_the_results": {"notes": ["The states at the Fermi level are averaged over about 0.1 eV. Its bands overlap so little that this average may be what gives it most of them, so they and the Sommerfeld coefficient are only rough.", "Through its 3 Te, each Y shares edges with 3 Y, and corners with 9 Y (Y–Te–Y 84 to 180°). That count leaves out Sn and Ge.", "The formation energy is relative to hcp Y (ferromagnetic in r²SCAN+rVV10, unlike the real metal; the moments lower that metal by about 40 meV per Y atom), grey Sn, diamond Ge and trigonal Te.", "No lower state came from starting with parallel spins.", "It has no gap, as the valence and conduction bands overlap, by at least 0.14 eV.", "With spin–orbit coupling it has no gap, as the valence and conduction bands overlap by at least 0.17 eV. Without it there is none, as they overlap by at least 0.14 eV. The two overlaps come from different k-points, so a change in them needn't all be the coupling's.", "Its bands, in r²SCAN+rVV10, touch or overlap only slightly, and that functional can close a real gap."], "on_the_method": {"known_error": "On compounds with a large volume per atom in our tests, it missed measured formation enthalpies by 0.06 eV per atom and volumes by 1.7% on average. Its competing phases and elements may have used any of our builds. Put on one zero, their energies agreed within 0.13 meV per atom in nine of ten, but about one magnetic run in fifty ended in another state."}}, "run_times": {"relaxation_and_ground_state": ["The learned potential PET-MAD, first guess at the structure, which DFT may not use (16 atoms): 12 s on 4 vCPUs (AMD EPYC).", "r²SCAN+rVV10 single point, 2 runs (16 atoms): 12 s (4×4×4 k-mesh, light settings) and 23 s (3×3×3 k-mesh, spin-polarised) on 4 vCPUs.", "r²SCAN+rVV10 single point, 4 runs (16 atoms): from 6 s (128 k-points) to 16 s (8×8×8 k-mesh) on 16 vCPUs (AMD EPYC), summing to 38 s.", "r²SCAN+rVV10 relaxation, 2 runs (16 atoms): 8 s (50 k-points, 5 steps) and 30 s (8×8×8 k-mesh, 4 steps) on 16 vCPUs (AMD EPYC).", "r²SCAN+rVV10 single point with band energies, 4 runs (16 atoms, 5×5×5 k-mesh): from 12 s (bands at 40 k-points) to 25 s (bands at 192 k-points) on 16 vCPUs (AMD EPYC), summing to 63 s.", "r²SCAN+rVV10 single point with density of states (16 atoms, 50 k-points, 400-point k-mesh for the density of states): 20 s on 16 vCPUs (AMD EPYC).", "r²SCAN+rVV10+SOC single point with density of states (16 atoms, 50 k-points, 400-point k-mesh for the density of states): 3.6 min on 16 vCPUs (AMD EPYC).", "r²SCAN+rVV10+SOC single point with band energies (16 atoms, 50 k-points, bands at 10 k-points): 21 s on 16 vCPUs (AMD EPYC).", "Together these used 1.8 vCPU-hours."]}}